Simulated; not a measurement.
{"formula": "KPuSnF6", "space_group": "P3", "property": "refractive index and optical absorption", "method": {"name": "r²SCAN by independent particles, moved to HSE06's gap, without excitons, local fields, phonons or spin–orbit coupling", "program": "dft", "known_error": "In our test on PbTe, whose gap spin–orbit coupling nearly closes, this method falsely made it a solar cell of 28% efficiency."}, "notes": ["Spin–orbit coupling, which is left out, splits a partly filled f shell, and may change the gap and this spectrum markedly.", "The onsets share the error of HSE06's gap. We have no test on such magnets, and in our tests on four magnetic dioxides of actinides HSE06 missed the measured gap by 0.3 eV on average.", "The remaining notes are on the crystal's structure and ground state.", "A partly filled 5f shell has several states in r²SCAN, and a calculation can end in one that is up to 0.1 eV per atom above the lowest, with another gap and another ranking of the magnetic orders.", "r²SCAN puts the filled 5f levels of plutonium too high and the empty ones too low, so the real gap may be much wider than r²SCAN's, as it was by 1.5 to 2 eV in our tests of three dioxides.", "The ground state's two gaps alone don't show whether spin–orbit coupling has inverted the bands.", "With spin–orbit coupling a gap in r²SCAN is usually too narrow, unless the bands are inverted, so it needn't be nearer the real one than the gap without.", "r²SCAN can choose the wrong magnetic order, or give one to a crystal that really has none."], "caution": "Some of these results are doubtful; see the notes after them.", "values": {"refractive_index_at_long_wavelengths": 1.63, "electronic_permittivity": 2.65, "refractive_index_at_589_nm": 1.64, "birefringence_at_long_wavelengths": 0.002, "birefringence_at_589_nm": 0.002, "abbe_number": 58, "onset_of_direct_absorption_at_1_per_μm_eV": 3.65, "onset_above_band_gap_eV": 0.04, "onset_of_direct_absorption_at_10_per_μm_eV": 7.43, "direct_absorption_at_589_nm_per_μm": 0, "efficiency_of_an_ideal_solar_cell_0.5_μm_thick_by_direct_absorption_percent": 0.2}, "structure": {"cell": {"a": 6.511, "c": 3.774}, "sites": [["K", "1a", 0, 0, 0], ["Pu", "1b", "1/3", "2/3", 0.4298], ["Sn", "1c", "2/3", "1/3", 0.7891], ["F", "3d", 0.1042, 0.6767, 0.9208], ["F", "3d", 0.373, 0.0661, 0.4518]], "relaxed_in": "r²SCAN", "starting_structure": "a calculated one from the Alexandria database"}, "ground_state": {"method": "r²SCAN", "program": "dft", "energy_above_hull_meV_per_atom": 62, "magnetic_order": "antiferromagnetic"}, "notes_on_the_results": {"notes": ["Spin–orbit coupling takes much of r²SCAN's gap, so this spectrum, which lacks it, may be far from the real one.", "Every transition is moved up by 2.91 eV, which makes the least direct gap 3.65 eV, as in HSE06. The band gap in HSE06 is 3.62 eV, and without phonons nothing is absorbed between the two.", "The transition across r²SCAN's least direct gap is forbidden or nearly so: its Kane energy 2|p|²/m is under 0.01 eV. No transition at that point up to 3.0 eV higher has a mean Kane energy of 1 eV.", "Some polarisation reaches 1 per μm at 3.65 eV, but from 4.86 to 5.62 eV none does, and only at 5.90 eV do they all. By axis, it is first reached at 3.65 eV across c and 5.90 eV along c. In between, the strongest absorption falls back to 0.00 per μm, at 4.16 eV.", "Up to 11 eV, the mean ε₂, smoothed by 0.1 eV, has peaks of 0.28 at 6.4 eV, 1.9 at 7.9 eV and 3.8 at 9.5 eV.", "The shift exceeds the gap that it corrects, so the strength of the absorption near the edge is uncertain. Where that absorption is strong, the index is uncertain too, even at long wavelengths. In a magnet one shift for all transitions is crude, and those within an ion's own shell, which colour many such crystals, are missing. With Pu, spin–orbit coupling could lower the edge by anything from almost nothing to about 1.2 eV, and no value from this spectrum is corrected for that. If p, d or f levels of Pu form a band edge, spin–orbit coupling mixes them, which can brighten a weak or forbidden transition, though not one that parity forbids, and can shrink the spread between polarisations. r²SCAN misplaces the f levels of Pu, so the transitions from or to them are unreliable.", "A weaker band lies below the main absorption, and the onset at 1 per μm may be either's.", "The remaining notes are on the crystal's structure and ground state.", "The ground state's moments on plutonium are the spins alone, without the orbital moments that spin–orbit coupling brings. The real moments on plutonium, and their order, may be quite different, or they may vanish."]}, "run_times": {"this_property": ["HSE06 single point with band energies, 2 runs (18 atoms, 36 k-points, bands at 2 k-points, spin-polarised): 7.2 to 12 min each on 16 vCPUs (Intel Xeon).", "PBEsol+U single point, 2 runs (18 atoms, 12 k-points, spin-polarised): 14 to 79 s each on 4 vCPUs (Intel Xeon).", "PBEsol+U search for the lowest filling of the orbitals (18 atoms, 12 k-points, spin-polarised, light settings): 4.8 min on 4 vCPUs (Intel Xeon).", "r²SCAN single point with independent-particle optics, 2 runs (18 atoms, 144 k-points, spin-polarised): 90 s (1 k-point for the optics, 48 empty bands) and 23 min (82 empty bands, k·p interpolation between the k-points) on 16 vCPUs (Intel Xeon).", "Together these used 12 vCPU-hours."]}}